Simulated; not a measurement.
{"formula": "C3H4FeO5", "space_group": "Pc", "property": "magnetic ground state among collinear orders", "method": {"name": "r²SCAN+U+rVV10 (U = 2.5 eV on Fe)", "program": "dft", "known_error": "On oxides and halides with a U in our tests, it told rightly whether a magnet has a net moment or is an antiferromagnet in 158 of 184, missed measured ordered moments by 0.3 μB on average, and gave an order to 10 of 11 that really have none. Its competing phases and elements may have used one too. Put on one zero, their energies agreed within 0.13 meV per atom in nine of ten, but about one magnetic run in fifty ended in another state."}, "notes": ["The moments are spins alone, and a site's is that within a sphere whose radius is about 0.4 of its atom's shortest bond.", "A label such as Fe1 counts that element's sites, in the structure's order.", "In our tests on oxides, the gap in r²SCAN with a U missed measured ones by 0.5 eV on average, and was about as often too wide as too narrow."], "caution": "Some of these results are doubtful; see the notes after them.", "values": {"magnetic_order": "antiferromagnetic", "kind_of_order_is_decided_in_this_method": true, "net_moment_μB_per_formula_unit": 0.0, "site_moments_μB": {"Fe1": [3.49, -3.49], "Fe2": [3.49, -3.49]}, "list_of_orders": [{"order": "spins opposed in all of the Fe1–Fe2 pairs at 3.96 Å, none at 5.29 Å and all at 7.33 Å", "energy_meV_per_magnetic_atom": -7.9}, {"order": "the ground state's order (spins opposed in all of the Fe1–Fe2 pairs at 3.96 Å, none at 5.29 Å and none at 7.33 Å)", "energy_meV_per_magnetic_atom": -7.9}, {"order": "spins opposed in none of the Fe1–Fe2 pairs at 3.96 Å, all at 5.29 Å and all at 7.33 Å", "energy_meV_per_magnetic_atom": -4.6}, {"order": "spins opposed in none of the Fe1–Fe2 pairs at 3.96 Å, all at 5.29 Å and none at 7.33 Å", "energy_meV_per_magnetic_atom": -4.6}, {"order": "parallel spins", "energy_meV_per_magnetic_atom": 0}]}, "structure": {"cell": {"a": 9.255, "b": 6.056, "c": 9.282, "beta": 98.91}, "sites": [["Fe", "2a", 0, 0.2462, 0], ["Fe", "2a", 0.2787, 0.255, 0.5441], ["H", "2a", 0.3795, 0.1034, 0.2084], ["H", "2a", 0.5874, 0.2163, 0.1384], ["H", "2a", 0.5636, -0.0119, 0.4986], ["H", "2a", 0.6116, 0.0703, 0.6832], ["H", "2a", 0.7034, 0.4501, 0.8776], ["H", "2a", 0.6483, 0.4284, 0.5352], ["H", "2a", 0.7327, 0.2623, 0.4141], ["H", "2a", 0.8855, 0.3983, 0.6329], ["C", "2a", 0.0531, 0.1056, 0.2996], ["C", "2a", 0.2269, 0.3943, 0.8279], ["C", "2a", 0.3605, 0.4718, 0.2956], ["C", "2a", 0.5496, 0.0492, 0.1102], ["C", "2a", 0.7302, 0.4262, 0.4626], ["C", "2a", 0.922, 0.0324, 0.725], ["O", "2a", 0.1025, 0.0686, 0.4328], ["O", "2a", 0.1025, 0.2429, 0.2203], ["O", "2a", 0.1765, 0.2589, 0.7326], ["O", "2a", 0.177, 0.4323, 0.9456], ["O", "2a", 0.3958, 0.0332, 0.1181], ["O", "2a", 0.4163, 0.4636, 0.6888], ["O", "2a", 0.4003, 0.3052, 0.373], ["O", "2a", 0.8699, 0.0251, 0.0985], ["O", "2a", 0.8794, 0.1956, 0.7917], ["O", "2a", 0.8718, 0.4808, 0.5418]], "relaxed_in": "r²SCAN+U+rVV10 (U = 2.5 eV on Fe)", "starting_structure": "a measured one from the Crystallography Open Database"}, "ground_state": {"method": "r²SCAN+U+rVV10", "program": "dft", "energy_above_hull_meV_per_atom": 160}, "notes_on_the_results": {"notes": ["By their coarse meshes of k-points, the list's energies can be several meV off.", "The crystal's relaxation moved far from the starting structure.", "Its volume ends 5% smaller than in the measured structure from which it began. The calculation leaves out thermal and zero-point expansion.", "Spins are opposed in all of the Fe1–Fe2 pairs at 3.96 Å and in none at 5.29 Å. The spins form alternating (010) layers, 3.0 Å apart.", "This is the lowest state found from 19 collinear starts. The list's distances and energies, per Fe, are from rougher runs with fewer k-points, on the structure relaxed from parallel spins. With the two compared states relaxed and with the full k-points, this state lies 8.0 meV per Fe below parallel spins. The list leaves out further states, from −4.0 up.", "The electrons with a U may settle in several states, and this is the lowest that a search found in this cell."]}}